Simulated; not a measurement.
{"formula": "Na2HPO4", "space_group": "P2_1/c", "property": "electronic permittivity and Born charges", "method": {"name": "HSE06 perturbation theory, with the ions held, on the structure from r²SCAN", "program": "dft", "known_error": "In our tests of HSE06 on 19 crystals without moments, the electronic permittivity was typically 2% from the measured one, and at worst 35% too low, but no tested crystal was molecular or hydrogen-bonded."}, "notes": ["The indices and the reflectance, at normal incidence, hold well below the gap and above the vibrations, and the polarisability is by Clausius and Mossotti's relation. A single permittivity is a mean over directions, and the single index and the reflectance follow from the mean electronic permittivity. The principal indices are listed lowest first, and the birefringence is their spread.", "Tensors have x along a and y in the plane of a and b, and a Born tensor is that of the atom at its site's listed position, with a row for each direction of the field. An element's sites are numbered in the structure's order.", "The structure's stability wasn't tested in HSE06.", "The remaining notes are on the crystal's structure and ground state.", "The gap in r²SCAN is typically 20 to 30% too narrow, by our tests."], "structure": {"cell": {"a": 5.41, "b": 6.823, "c": 10.893, "beta": 116.13}, "sites": [["Na", "2a", 0, 0, 0], ["Na", "2c", 0, 0, 0.5], ["Na", "4e", 0.392, 0.2329, 0.3909], ["H", "4e", 0.044, 0.5053, 0.2643], ["P", "4e", 0.3377, 0.7485, 0.8091], ["O", "4e", 0.2114, 0.5772, 0.8547], ["O", "4e", 0.2174, 0.5537, 0.346], ["O", "4e", 0.2369, 0.7496, 0.655], ["O", "4e", 0.3534, 0.2432, 0.1055]], "relaxed_in": "r²SCAN", "starting_structure": "a calculated one from the Materials Project"}, "values": {"electronic_permittivity": 2.23, "refractive_index": 1.49, "principal_refractive_indices": [1.472, 1.49, 1.519], "birefringence": 0.047, "reflectance_below_the_gap": 0.039, "electronic_polarisability_Å3_per_formula_unit": 6.27, "electronic_permittivity_tensor": [[2.24, 0, 0.07], [0, 2.22, 0], [0.07, 0, 2.24]], "born_charges_e": [{"site": "Na1", "mean": 1.12, "tensor": [[1.11, 0.13, 0.01], [-0.02, 1.05, 0.02], [0.04, -0.02, 1.21]]}, {"site": "Na2", "mean": 1.12, "tensor": [[1.12, 0.12, -0.01], [-0.03, 1.04, 0.02], [0.02, -0.02, 1.2]]}, {"site": "Na3", "mean": 1.09, "tensor": [[1.03, 0, -0.01], [0, 1.09, -0.01], [-0.03, -0.01, 1.14]]}, {"site": "H", "mean": 0.79, "tensor": [[0.86, 0.4, 0.71], [0.53, 0.65, 0.71], [0.45, 0.36, 0.86]]}, {"site": "P", "mean": 3.06, "tensor": [[3.09, 0.05, -0.03], [0.07, 3.28, -0.1], [0.19, -0.09, 2.83]]}, {"site": "O1", "mean": -1.63, "tensor": [[-1.63, -0.58, -0.14], [-0.72, -1.86, -0.02], [-0.09, 0.04, -1.39]]}, {"site": "O2", "mean": -1.5, "tensor": [[-1.46, -0.61, -0.28], [-0.74, -1.86, -0.21], [-0.17, -0.07, -1.2]]}, {"site": "O3", "mean": -1.46, "tensor": [[-1.21, -0.01, 0.19], [-0.01, -1.18, 0], [0.08, 0.04, -1.98]]}, {"site": "O4", "mean": -1.48, "tensor": [[-1.8, -0.07, -0.45], [-0.06, -1.17, 0.01], [-0.46, -0.01, -1.46]]}]}, "measured": ["Measured on Na2HPO4 (P21/m): refractive index 1.525 (at 589 nm, greatest principal value).", "Measured on Na2HPO4 (nahpoite, P21/m): refractive index 1.49 (at 589 nm, least principal value).", "Measured on Na2HPO4 (P21/m): refractive index 1.483 (at 589 nm, least principal value)."], "ground_state": {"method": "r²SCAN", "program": "dft", "energy_above_hull_meV_per_atom": 0, "magnetic_order": "none"}, "run_times": {"this_property": ["HSE06 single point (32 atoms, 8 k-points): 15 s on 16 vCPUs (AMD EPYC).", "HSE06 DFPT permittivity and Born charges with their ground state (32 atoms, 8 k-points, further k-points of its own for the field's response): 77 s on 16 vCPUs (AMD EPYC).", "Together these used 25 vCPU-minutes."]}}